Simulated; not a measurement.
{"series": "Core levels of the products of the adsorption of compounds of S on Ir(111), with a quarter layer of O in fcc hollows (2×2)", "what_changes": "the ligands", "about": "These values are gathered from the members' own records, and the series may have further members that aren't given here. A pair of members is compared in the methods that have both. The methods disagree on it if two put it in opposite orders, each by more than any stated margin, and it's otherwise too close to tell if one is within that margin. Signs are counted likewise. A percentage is null where the mean size is within the margin. Agreement between methods doesn't show that they're right.", "quantities": [{"quantity": "shift of the named atom's line from the free molecule's, in eV", "methods_and_checks": ["Plane-wave PAW DFT in VASP 6.6.1, as the difference of total energies with and without a core hole, corrected on a surface for the hole's periodic images. Each functional takes the same structure, which r²SCAN+rVV10 in our DFT code relaxed, mostly from a learned potential's proposal. Each element's binding energies are tied to one measured line, so the functionals' agreement on their size shows little, and it's their changes between members that test them. The runs have a frozen core, and on our test molecules r²SCAN's 2p shifts of Al, Si, P and S were on average 6 to 7% larger than all-electron PySCF's, by up to 0.6 eV, and some metals' were off by as large a share or more. A small shift whose initial- and final-state parts nearly cancel can be off by a larger one. A member with unlike atoms of an element gives the sort that its note names. Unless the quantity names an element, that atom can be of another element from one member to the next, as the one that binds comes first. Outside metals each face has its own zero, its vacuum level, so a change of binding energy between faces includes that of their potentials, and spectra wouldn't show it as it stands. Members can differ in their site and coverage, and their own records have the known errors."], "members": [{"member": "SOCl2", "note": "2p3/2 of Cl, bonded to 3 Ir of the surface; counted from free SOCl2's Cl bonded to S", "r²SCAN": -2.34, "RPBE": -2.36, "PBEsol": -2.13}, {"member": "SF4", "note": "2p3/2 of S in F2S, bonded to 2 F, and to O and Ir of the surface; counted from free SF4's S bonded to 4 F; its sort is unchecked against measurements", "r²SCAN": -4.17, "RPBE": -4.23, "PBEsol": -4.08}], "agreement": {"margin": 0.1, "all methods": {"on_each_member's_sign": {"agree": 2, "disagree": 0}, "on_each_pair's_order": {"agree": 1, "disagree": 0}}, "RPBE against r²SCAN": {"on_each_member's_sign": {"agree": 2, "disagree": 0}, "on_each_pair's_order": {"agree": 1, "disagree": 0}, "mean_difference": -0.04, "mean_absolute_difference_as_percent_of_the_mean_size": 1.2, "mean_absolute_difference_in_changes_between_members_as_percent_of_their_mean_size": 2.2}, "PBEsol against r²SCAN": {"on_each_member's_sign": {"agree": 2, "disagree": 0}, "on_each_pair's_order": {"agree": 1, "disagree": 0}, "mean_difference": 0.15, "mean_absolute_difference_as_percent_of_the_mean_size": 4.6, "mean_absolute_difference_in_changes_between_members_as_percent_of_their_mean_size": 6.6}}}, {"quantity": "S 2p3/2 binding energy from the Fermi level, in eV", "methods_and_checks": ["Plane-wave PAW DFT in VASP 6.6.1, as the difference of total energies with and without a core hole, corrected on a surface for the hole's periodic images. Each functional takes the same structure, which r²SCAN+rVV10 in our DFT code relaxed, mostly from a learned potential's proposal. Each element's binding energies are tied to one measured line, so the functionals' agreement on their size shows little, and it's their changes between members that test them. The runs have a frozen core, and on our test molecules r²SCAN's 2p shifts of Al, Si, P and S were on average 6 to 7% larger than all-electron PySCF's, by up to 0.6 eV, and some metals' were off by as large a share or more. A small shift whose initial- and final-state parts nearly cancel can be off by a larger one. A member with unlike atoms of an element gives the sort that its note names. Unless the quantity names an element, that atom can be of another element from one member to the next, as the one that binds comes first. Outside metals each face has its own zero, its vacuum level, so a change of binding energy between faces includes that of their potentials, and spectra wouldn't show it as it stands. Members can differ in their site and coverage, and their own records have the known errors."], "members": [{"member": "SOCl2", "note": "2p3/2 of S in OS, bonded to O, and to O and Ir of the surface", "r²SCAN": 165.37, "RPBE": 165.26, "PBEsol": 165.28}, {"member": "SF4", "note": "2p3/2 of S in F2S, bonded to 2 F, and to O and Ir of the surface; its sort is unchecked against measurements", "r²SCAN": 167.52, "RPBE": 167.29, "PBEsol": 167.23}], "agreement": {"margin": 0.1, "all methods": {"on_each_member's_sign": {"agree": 2, "disagree": 0}, "on_each_pair's_order": {"agree": 1, "disagree": 0}}, "RPBE against r²SCAN": {"on_each_member's_sign": {"agree": 2, "disagree": 0}, "on_each_pair's_order": {"agree": 1, "disagree": 0}, "mean_difference": -0.17, "mean_absolute_difference_as_percent_of_the_mean_size": 0.1, "mean_absolute_difference_in_changes_between_members_as_percent_of_their_mean_size": 5.6}, "PBEsol against r²SCAN": {"on_each_member's_sign": {"agree": 2, "disagree": 0}, "on_each_pair's_order": {"agree": 1, "disagree": 0}, "mean_difference": -0.19, "mean_absolute_difference_as_percent_of_the_mean_size": 0.1, "mean_absolute_difference_in_changes_between_members_as_percent_of_their_mean_size": 9.3}}}, {"quantity": "shift from the substrate's own line, of a surface atom that the species has changed, in eV", "methods_and_checks": ["Plane-wave PAW DFT in VASP 6.6.1, as the difference of total energies with and without a core hole, corrected on a surface for the hole's periodic images. Each functional takes the same structure, which r²SCAN+rVV10 in our DFT code relaxed, mostly from a learned potential's proposal. Each element's binding energies are tied to one measured line, so the functionals' agreement on their size shows little, and it's their changes between members that test them. The runs have a frozen core, and on our test molecules r²SCAN's 2p shifts of Al, Si, P and S were on average 6 to 7% larger than all-electron PySCF's, by up to 0.6 eV, and some metals' were off by as large a share or more. A small shift whose initial- and final-state parts nearly cancel can be off by a larger one. A member with unlike atoms of an element gives the sort that its note names. Unless the quantity names an element, that atom can be of another element from one member to the next, as the one that binds comes first. Outside metals each face has its own zero, its vacuum level, so a change of binding energy between faces includes that of their potentials, and spectra wouldn't show it as it stands. Members can differ in their site and coverage, and their own records have the known errors."], "members": [{"member": "SOCl2", "note": "4f7/2 of surface Ir bonded to 9 Ir, and to S of the species", "r²SCAN": -0.14, "RPBE": -0.16, "PBEsol": -0.16}, {"member": "SF4", "note": "4f7/2 of surface Ir bonded to 9 Ir, and to F of the species; its sort is unchecked against measurements", "r²SCAN": 0.01, "RPBE": 0.02, "PBEsol": 0.04}], "agreement": {"margin": 0.1, "all methods": {"on_each_member's_sign": {"agree": 1, "disagree": 0, "too_close_to_tell": 1}, "on_each_pair's_order": {"agree": 1, "disagree": 0}}, "RPBE against r²SCAN": {"on_each_member's_sign": {"agree": 1, "disagree": 0, "too_close_to_tell": 1}, "on_each_pair's_order": {"agree": 1, "disagree": 0}, "mean_difference": -0.005, "mean_absolute_difference_as_percent_of_the_mean_size": null, "mean_absolute_difference_in_changes_between_members_as_percent_of_their_mean_size": 20.0}, "PBEsol against r²SCAN": {"on_each_member's_sign": {"agree": 1, "disagree": 0, "too_close_to_tell": 1}, "on_each_pair's_order": {"agree": 1, "disagree": 0}, "mean_difference": 0.005, "mean_absolute_difference_as_percent_of_the_mean_size": null, "mean_absolute_difference_in_changes_between_members_as_percent_of_their_mean_size": 33.3}}}]}